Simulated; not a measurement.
{"formula": "Cs4Sb2O5", "space_group": "Cm", "property": "phonon spectrum", "method": {"name": "harmonic phonons by finite displacements in r²SCAN+rVV10", "program": "Our DFT code for the forces and phonopy 4.13 for the dynamical matrices, with our own scripts for the force constants, their interpolation and the sums", "known_error": "In our tests of r²SCAN, 11 of 136 crystals with a measured structure had an imaginary mode, and in 7 crystals whose lowest mode was at 20i to 73i cm⁻¹, VASP's lay within 9 cm⁻¹ of it. Those tests had phonopy's usual interpolation, and not this one, which hasn't been tested against measurement. It's least sure for the softest sound waves, which it can make too stiff or too soft, above all in layers, chains or molecules."}, "notes": ["The LO–TO splitting is from Born charges and ε∞ found by perturbation theory in our DFT code with r²SCAN.", "The optical frequencies at Γ are without the shift of the longitudinal modes.", "The zone's boundary is listed only where a wave doubles the cell.", "A negative frequency is an imaginary one.", "Wavevectors q are in the reciprocal axes of the conventional cell.", "The values leave out spin–orbit coupling.", "The remaining notes are on the crystal's structure and ground state.", "A real form can lie above another if it is made at high pressure or temperature. DFT can also misrank two forms, as r²SCAN puts rutile above anatase, and hcp Co above bcc.", "The gap in r²SCAN+rVV10 is typically 20 to 30% too narrow, by our tests."], "caution": "Some of these results are doubtful; see the notes after them.", "structure": {"cell": {"a": 10.508, "b": 6.895, "c": 8.115, "beta": 99.52}, "sites": [["Cs", "2a", 0, 0, 0], ["Cs", "2a", 0.0089, 0, 0.5127], ["Cs", "2a", 0.3316, 0, 0.3497], ["Cs", "2a", 0.6623, 0, 0.6506], ["Sb", "2a", 0.3585, 0, 0.8399], ["Sb", "2a", 0.6562, 0, 0.1825], ["O", "2a", 0.5419, 0, 0.9602], ["O", "4b", 0.0861, 0.2854, 0.287], ["O", "4b", 0.378, 0.2131, 0.6957]], "relaxed_in": "r²SCAN+rVV10", "starting_structure": "a calculated one from the Materials Project"}, "values": {"has_imaginary_modes": null, "highest_frequency_cm-1": 728, "optical_frequencies_at_gamma_cm-1": [22, 36, 52, 56, 58, 60, 64, 66, 73, 74, 77, 88, 92, 92, 100, 113, 113, 122, 196, 200, 252, 259, 287, 303, 352, 616, 642, 648, 705, 715], "highest_longitudinal_frequency_at_gamma_cm-1": 727, "frequencies_at_zone_boundary_cm-1": {"q = (1, 0, 1/2)": [-10, 37, 37, 39, 48, 51, 52, 58, 59, 60, 63, 68, 76, 86, 88, 98, 99, 109, 120, 123, 132, 203, 203, 252, 271, 299, 312, 373, 622, 643, 646, 696, 728], "q = (0, 0, 1/2)": [23, 30, 34, 35, 44, 46, 52, 59, 62, 64, 73, 73, 77, 84, 86, 89, 90, 105, 113, 122, 124, 195, 204, 253, 264, 290, 313, 352, 642, 648, 671, 704, 717], "q = (1/2, 1/2, 0)": [24, 28, 39, 42, 45, 53, 54, 58, 61, 63, 69, 71, 74, 77, 89, 95, 98, 103, 114, 131, 147, 197, 203, 250, 271, 288, 309, 360, 615, 649, 679, 697, 722], "q = (1, 0, 0)": [24, 30, 38, 43, 45, 48, 50, 52, 55, 62, 69, 74, 76, 81, 81, 100, 102, 113, 123, 125, 128, 197, 216, 254, 260, 289, 327, 373, 617, 643, 646, 707, 722], "q = (1/2, 1/2, 1/2)": [28, 37, 41, 46, 51, 52, 53, 58, 62, 64, 66, 70, 79, 83, 92, 92, 96, 100, 114, 134, 146, 192, 204, 253, 272, 291, 302, 360, 618, 655, 672, 698, 720]}, "dispersion_cm-1": {"(ζ, 0, 0)": {"ζ = 0": [0, 0, 0, 22, 38, 52, 56, 60, 60, 65, 66, 74, 77, 77, 91, 92, 95, 111, 113, 119, 122, 200, 210, 252, 260, 291, 303, 373, 624, 642, 648, 707, 727], "ζ = 1/2*": [16, 22, 33, 36, 39, 51, 52, 57, 60, 60, 66, 73, 74, 80, 89, 96, 97, 112, 119, 122, 125, 198, 212, 254, 260, 289, 316, 373, 621, 643, 647, 707, 724], "ζ = 1": [24, 30, 38, 43, 45, 48, 50, 52, 55, 62, 69, 74, 76, 81, 81, 100, 102, 113, 123, 125, 128, 197, 216, 254, 260, 289, 327, 373, 617, 643, 646, 707, 722]}, "(0, ζ, 0)": {"ζ = 0": [0, 0, 0, 25, 36, 52, 57, 58, 61, 64, 66, 73, 74, 77, 88, 93, 97, 100, 113, 121, 155, 196, 200, 255, 259, 287, 303, 352, 616, 648, 697, 705, 715], "ζ = 1/12*": [-3, 7, 14, 27, 36, 52, 56, 58, 61, 64, 66, 72, 74, 77, 89, 93, 97, 100, 113, 122, 155, 196, 200, 255, 261, 287, 303, 352, 616, 648, 697, 704, 715], "ζ = 1/2*": [24, 27, 37, 44, 48, 52, 55, 57, 61, 65, 67, 71, 74, 78, 88, 93, 100, 104, 114, 130, 149, 193, 206, 251, 270, 288, 309, 359, 615, 649, 679, 703, 719], "ζ = 1": [24, 30, 38, 43, 45, 48, 50, 52, 55, 62, 69, 74, 76, 81, 81, 100, 102, 113, 123, 125, 128, 197, 216, 254, 260, 289, 327, 373, 617, 643, 646, 707, 722]}, "(0, 0, ζ)": {"ζ = 0": [0, 0, 0, 22, 38, 52, 56, 58, 60, 64, 66, 74, 77, 79, 88, 92, 93, 101, 113, 122, 133, 200, 203, 252, 265, 296, 308, 352, 642, 648, 672, 705, 716], "ζ = 1/4*": [14, 15, 31, 35, 37, 49, 52, 55, 64, 64, 70, 71, 79, 82, 86, 91, 91, 102, 113, 122, 129, 197, 203, 252, 264, 293, 311, 352, 642, 648, 671, 704, 716], "ζ = 1/2": [23, 30, 34, 35, 44, 46, 52, 59, 62, 64, 73, 73, 77, 84, 86, 89, 90, 105, 113, 122, 124, 195, 204, 253, 264, 290, 313, 352, 642, 648, 671, 704, 717]}}, "density_of_states": {"bin_width_cm-1": 40, "percent_of_modes": [10, 31, 17, 6, 3, 3, 6, 6, 1, 2, 0, 0, 0, 0, 0, 3, 6, 4, 2], "percent_imaginary": "<0.1"}, "mean_frequency_cm-1": null, "zero_point_energy_meV_per_atom": null, "vibrational_entropy_J_per_K_mol_atoms": null, "isochoric_heat_capacity_J_per_K_mol_atoms": null}, "ground_state": {"method": "r²SCAN+rVV10", "program": "our DFT code", "energy_above_hull_meV_per_atom": 11, "magnetic_order": "none"}, "notes_on_the_results": {"notes": ["The force constants are from frozen waves at 6 distinct wavevectors, on a superlattice that is at least 12 Å across. One more wave was calculated, where the interpolation was imaginary. One further wave was calculated apart, and the interpolation doesn't use it.", "For the interpolation, each force constant, apart from the dipoles' part, which is summed by Ewald's method, is shared among its pair's periodic images, with weights that fall as the seventh power of their distance, and the shares are then adjusted to meet Born and Huang's conditions of rotational invariance and zero stress. That leaves the modes at the superlattice's own wavevectors as they were calculated.", "Calculated apart, the lowest mode is 8i cm⁻¹ at q = (2/3, 0, −1/3), where the interpolation gives 9i, and 6i cm⁻¹ at q = (1/4, 0, −1/8), where the interpolation gives 9i.", "It isn't settled whether any mode is imaginary. The lowest calculated mode is 10i cm⁻¹ at q = (1, 0, 1/2). That mode's stiffness is within the calculation's noise of zero. It has 55% of its kinetic energy on O and 40% on Cs. O moves furthest.", "The sums over the modes don't count as values, since they need every mode to be real, which is in doubt. With every imaginary mode taken as a real one of the same size, the sums over the zone give a mean frequency of 205 cm⁻¹, a zero-point energy of 38.1 meV per atom, and at 298 K an entropy of 39.4 and a heat capacity of 22.0 J/(K·mol of atoms). The lowest gap in the spectrum runs from 155 to 192 cm⁻¹.", "The dispersion's lines are in the reciprocal axes of the conventional cell, and run from Γ up to the wave that doubles the primitive cell. A point with * is interpolated, which is least sure for the lowest branches, and can make a real mode imaginary, or an imaginary one real. At ζ = 0 the longitudinal modes have their shift for that direction. Here the interpolation may well make the lowest modes too soft.", "The remaining notes are on the crystal's structure and ground state.", "The crystal lies 11 meV per atom above another structure of this formula, one built by analogy with a form of Rb₄Sb₂O₅, in space group Pnma."]}, "run_times": {"this_property": ["Our DFT code, r²SCAN+rVV10 single point, 43 runs (11 atoms): from 22 s (64 k-points) to 32 s (96 k-points) on 4 vCPUs (AMD EPYC), summing to 17 min.", "Our DFT code, r²SCAN+rVV10 single point, 186 runs: from 12 s (22 atoms, 32 k-points) to 79 s (88 atoms, 12 k-points) on 16 vCPUs (AMD EPYC), summing to 70 min.", "Our DFT code, r²SCAN DFPT permittivity and Born charges with their ground state (11 atoms, 36 k-points, further k-points of its own for the field's response): 15 s on 16 vCPUs (AMD EPYC).", "phonopy, phonon spectrum and thermal properties from given force constants (11 atoms): 3 s on 4 vCPUs (AMD EPYC).", "phonopy, phonon spectrum and thermal properties from given force constants (11 atoms): 14 s on 1 vCPU (Intel Xeon).", "phonopy, phonon density of states from given force constants (11 atoms): 4 s on 1 vCPU (Intel Xeon).", "phonopy, phonon dispersion from given force constants (11 atoms): 1 s on 1 vCPU (Intel Xeon).", "Together these used 20 vCPU-hours."]}}